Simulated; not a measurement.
{"formula": "MnGa2S4", "space_group": "I-4", "property": "phonon spectrum", "method": {"name": "harmonic phonons by finite displacements in r²SCAN", "program": "The DFT code for the forces and phonopy 4.13 for the interpolation, with our own scripts for the force constants and sums", "known_error": "In our tests of r²SCAN on magnetic insulators, mostly with a U, the highest optical frequency at Γ, without any longitudinal shift, was typically 1% from the measured one and at worst 35% (17 crystals), and the entropy, which lacks the spins' part, up to 22% too low (4)."}, "notes": ["The force constants are from frozen waves at 8 distinct wavevectors, on a superlattice that is at least 10 Å across.", "Its magnetic state has less symmetry than its space group, as has any distortion that comes with it, which can split modes, and where it makes two kinds of one named point, the softer is listed.", "The LO–TO splitting is from Born charges and ε∞ found by perturbation theory with PBEsol+U, on the crystal as relaxed in PBEsol+U, with a U of 3.9 eV on Mn, so the longitudinal modes and the highest frequency are less sure than the rest.", "The optical frequencies at Γ are without the shift of the longitudinal modes.", "The sums over the modes are given whether or not the crystal survives to each temperature, and leave out anharmonicity, thermal expansion and the spins' part.", "An instability between the calculated wavevectors could be missed, as could a weak one to a uniform strain.", "The Debye temperature is that of a Debye spectrum with the same mean frequency, and can lie far from the usual one, which rests on the sound waves.", "The dispersion's lines are in the reciprocal axes of the conventional cell, and run from Γ up to the wave that doubles the primitive cell. A point with * is interpolated, which is least sure for the lowest branches, and can make a real mode imaginary. At ζ = 0 the longitudinal modes have their shift for that direction. The moments make some equivalent directions unlike. Each line is only one of those, and its indices don't say which.", "Wavevectors q are in the reciprocal axes of the conventional cell.", "The remaining notes are on the crystal's structure and ground state.", "r²SCAN can choose the wrong magnetic order, or give one to a crystal that really has none."], "caution": "The crystal's structure or ground state is in some doubt; see the notes after the results.", "structure": {"cell": {"a": 5.457, "c": 10.281}, "sites": [["Mn", "2a", 0, 0, 0], ["Ga", "2b", 0, 0, 0.5], ["Ga", "2c", 0, 0.5, 0.25], ["S", "8g", 0.2394, 0.24, 0.369]], "relaxed_in": "r²SCAN", "starting_structure": "a calculated one from the Materials Project"}, "values": {"has_imaginary_modes": false, "highest_frequency_cm-1": 381, "optical_frequencies_at_gamma_cm-1": [106, 106, 113, 137, 137, 162, 214, 262, 262, 271, 302, 323, 323, 333, 353, 354, 354, 356], "highest_longitudinal_frequency_at_gamma_cm-1": 381, "frequencies_at_zone_boundary_cm-1": {"q = (1/2, 0, 1/2)": [53, 75, 93, 105, 106, 120, 121, 136, 158, 215, 236, 254, 271, 312, 328, 331, 344, 355, 358, 367, 370], "q = (1/2, 1/2, 0)": [59, 70, 84, 84, 90, 110, 118, 140, 171, 234, 253, 259, 262, 309, 321, 332, 342, 343, 359, 361, 369], "q = (0, 0, 1)": [79, 79, 93, 93, 96, 118, 123, 123, 137, 207, 266, 266, 269, 321, 330, 336, 336, 348, 348, 368, 376]}, "dispersion_cm-1": {"(ζ, 0, 0)": {"ζ = 0": [0, 0, 0, 106, 108, 113, 137, 138, 162, 214, 262, 266, 271, 302, 323, 333, 349, 353, 354, 356, 378], "ζ = 1/4*": [41, 46, 57, 100, 111, 115, 131, 135, 163, 212, 254, 259, 271, 308, 321, 334, 349, 351, 358, 359, 376], "ζ = 1/2*": [66, 76, 82, 98, 109, 122, 123, 132, 160, 214, 238, 255, 271, 313, 321, 336, 346, 355, 358, 365, 371], "ζ = 3/4*": [75, 83, 88, 97, 106, 117, 122, 128, 147, 211, 250, 261, 271, 318, 323, 338, 345, 350, 352, 368, 371], "ζ = 1": [79, 79, 93, 93, 96, 118, 123, 123, 137, 207, 266, 266, 269, 321, 330, 336, 336, 348, 348, 368, 376]}, "(ζ, ζ, 0)": {"ζ = 0": [0, 0, 0, 106, 108, 113, 137, 138, 162, 214, 262, 266, 271, 302, 323, 333, 349, 353, 354, 356, 378], "ζ = 1/8*": [27, 34, 45, 104, 106, 116, 133, 135, 164, 213, 258, 263, 271, 305, 322, 333, 348, 352, 356, 358, 377], "ζ = 1/4*": [48, 63, 76, 94, 106, 115, 125, 131, 167, 215, 251, 261, 270, 308, 321, 333, 345, 353, 355, 361, 375], "ζ = 3/8*": [57, 77, 83, 90, 94, 107, 120, 137, 170, 225, 252, 257, 267, 309, 321, 334, 340, 349, 357, 362, 371], "ζ = 1/2": [59, 70, 84, 84, 90, 110, 118, 140, 171, 234, 253, 259, 262, 309, 321, 332, 342, 343, 359, 361, 369]}, "(0, 0, ζ)": {"ζ = 0": [0, 0, 0, 106, 106, 113, 137, 137, 171, 214, 262, 262, 281, 302, 323, 323, 350, 353, 354, 354, 381], "ζ = 1/4*": [24, 24, 38, 105, 105, 111, 135, 135, 168, 214, 263, 263, 279, 304, 324, 325, 348, 353, 353, 356, 381], "ζ = 1/2*": [47, 47, 72, 103, 103, 106, 131, 131, 159, 212, 264, 264, 274, 309, 329, 329, 343, 351, 351, 361, 379], "ζ = 3/4*": [67, 67, 96, 99, 99, 104, 126, 126, 147, 208, 266, 266, 270, 316, 334, 334, 336, 349, 349, 366, 377], "ζ = 1": [79, 79, 93, 93, 96, 118, 123, 123, 137, 207, 266, 266, 269, 321, 330, 336, 336, 348, 348, 368, 376]}}, "density_of_states": {"bin_width_cm-1": 20, "percent_of_modes": [0, 1, 3, 6, 8, 10, 9, 1, 3, 0, 3, 2, 7, 6, 0, 5, 10, 15, 9, 0]}, "mean_frequency_cm-1": 223, "mean_frequency_by_element_cm-1": {"Mn": 163, "Ga": 181, "S": 259}, "debye_temperature_of_the_mean_frequency_K": 428, "widest_gap_cm-1": 31, "branch_groups": [{"branches": 9, "range_cm-1": [0, 176], "kinetic_energy_percent": {"Ga": 43, "S": 36, "Mn": 21}}, {"branches": 4, "range_cm-1": [207, 281], "kinetic_energy_percent": {"S": 62, "Mn": 22, "Ga": 17}}, {"branches": 8, "range_cm-1": [302, 381], "kinetic_energy_percent": {"S": 79, "Ga": 18}}], "zero_point_energy_meV_per_atom": 41.5, "vibrational_free_energy_meV_per_atom": {"50 K": 41, "100 K": 38, "200 K": 23, "298 K": -2, "600 K": -120, "1000 K": -335}, "vibrational_entropy_J_per_K_mol_atoms": {"50 K": 2.9, "100 K": 9.0, "200 K": 20.2, "298 K": 28.6, "600 K": 45.0, "1000 K": 57.5}, "isochoric_heat_capacity_J_per_K_mol_atoms": {"50 K": 5.7, "100 K": 12.3, "200 K": 19.7, "298 K": 22.2, "600 K": 24.2, "1000 K": 24.7}, "isochoric_specific_heat_at_298_K_J_per_g_K": 0.483, "mean_on_site_force_constant_N_per_m": {"Mn": 112, "Ga": 183, "S": 147}, "rms_displacement_along_one_axis_at_298_K_Å": {"Mn": 0.112, "Ga": 0.101, "S": 0.104}, "rms_displacement_along_one_axis_at_0_K_Å": {"Mn": 0.051, "Ga": 0.044, "S": 0.053}, "rms_displacement_by_axis_at_298_K_Å": {"Mn": {"c": 0.124, "perpendicular to c": 0.106}, "Ga": {"c": 0.098, "perpendicular to c": 0.102}, "S": {"c": 0.106, "perpendicular to c": 0.103}}}, "ground_state": {"method": "r²SCAN", "program": "dft", "energy_above_hull_meV_per_atom": 0, "magnetic_order": "antiferromagnetic"}, "notes_on_the_results": {"notes": ["The zone's boundary is listed only where a wave doubles the cell. The softest mode there has 46% of its kinetic energy on Ga, 33% on S and 20% on Mn.", "The forces are those of its calculated antiferromagnetic order at 0 K.", "The remaining notes are on the crystal's structure and ground state.", "Without a U, the gap in r²SCAN of a compound with moments on an open d shell can be several times too narrow."]}, "run_times": {"this_property": ["r²SCAN single point, 190 runs (spin-polarised): from 12 s (14 atoms, 96 k-points) to 61 s (28 atoms, 48 k-points) on 16 vCPUs, summing to 87 min.", "PBEsol+U single point (14 atoms, 32 k-points, spin-polarised): 23 s on 4 vCPUs (AMD EPYC).", "PBEsol+U single point (14 atoms, 140 k-points, spin-polarised): 16 s on 16 vCPUs (AMD EPYC).", "PBEsol+U relaxation (14 atoms, 32 k-points, spin-polarised, 6 steps): 14 s on 16 vCPUs (AMD EPYC).", "PBEsol+U single point with band energies, 2 runs (14 atoms, 140 k-points, spin-polarised): 21 s (bands at 14 k-points) and 30 s (bands at 100 k-points) on 16 vCPUs.", "PBEsol+U DFPT permittivity and Born charges with their ground state (14 atoms, 60 k-points, 576-point k-mesh for the field's response in a reduced basis, spin-polarised): 11 min on 32 vCPUs (AMD EPYC).", "phonopy, phonon spectrum and thermal properties from given force constants (7 atoms): 2 s on 4 vCPUs (AMD EPYC).", "phonopy, phonon density of states from given force constants (7 atoms): 1 s on 4 vCPUs (AMD EPYC).", "phonopy, phonon dispersion from given force constants (7 atoms): 1 s on 4 vCPUs (AMD EPYC).", "Together these used 29 vCPU-hours."]}}